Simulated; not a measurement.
{"property": "capture of carriers at a defect's level", "host": "wurtzite AlN", "formula": "AlN", "space_group": "P6_3mc", "defect": "Ca on a site of Al next to Ga on a site of Al", "symbol": "Ca_Al–Ga_Al", "level": "(0/-1)", "series": ["Capture at the levels of Ca_Al–Ga_Al in wurtzite AlN", "Capture at the (0/-1) level of Ca_Al in wurtzite AlN, alone and with a neighbouring defect", "Capture at the (0/-1) level of Ga_Al in wurtzite AlN, alone and with a neighbouring defect"], "method": "Every value is calculated by DFT, and not measured, in our plane-wave PAW DFT code. Each is under its method's name: the screened hybrid HSE06; DD-r²SCAN, which is r²SCAN with a share of 1/ε∞ = 0.236 of unscreened exact exchange; the middle-range hybrid HISS; or plain r²SCAN, whose gap is too narrow. The cell has 160 sites, on r²SCAN's lattice, with one mean-value k-point and smooth cutoffs centred on 480 eV (HSE06 and HISS) and 510 eV (DD-r²SCAN and r²SCAN). Each charge's start came from a search of many sites, shapes and spins in r²SCAN and HSE06, on an earlier build. HSE06 relaxed those starts. To find two states that a downhill path joins, one charge's structure is then given the other charge and relaxed. Each method relaxed both states at those spins, and followed each along the line through the minima, with closed shells kept unpolarised. Lower electronic states were searched for at both minima's structures, and not at the other points. The points take a looser SCF tolerance than the default, which moved a test's energy by under 0.2 meV. Where the carrier leaves its orbital on the defect, the difference of the two curves is extended as a straight line. Levels have Kumagai and Oba's correction (Phys. Rev. B 89, 195205), and count from that method's own band edges. The ions beyond the cell are added, as a second vibration that a point charge displaces, to the relaxation energies, Huang–Rhys factors, light, barriers and cross-sections. Cross-sections follow Alkauskas, Yan and Van de Walle (Phys. Rev. B 90, 075202), on each method's anharmonic curves. All take HSE06's electron–phonon coupling with the bands within 26 meV of the edge, uncorrected for the cell's charge, and a point charge's Sommerfeld factor at HSE06's harmonic mean mass. That analysis is by our own code. There is no spin–orbit coupling, dispersion term, vibrational entropy or narrowing of the gap by vibrations.", "lab_check": {"result": "This kind missed most of the marks that were set before it was compared with measurements. Only its levels passed. The figures are HSE06's, mostly for Si, Ge and GaN, and no gate oxide or silicon nitride was checked.", "levels": "Passed in HSE06 and DD-r²SCAN, and missed in the other two. 55 of 57 were found, and missed by 0.13 eV on average (10% of the gap), and by up to 0.67. DD-r²SCAN's missed by 0.13, HISS's by 0.18 and r²SCAN's by 0.28. Differences within a host missed by 0.14 eV, which is 90% of their mean size, though those over 0.2 eV had the right sign in 93% of pairs. The only three in oxides (Ga₂O₃ and ZnO) were all about 0.4 eV too shallow (34 to 71% of their depth). HSE06's gaps of GaN and AlN are 8% too narrow, and the other hybrids' 5 to 16% too wide. Oxides' gaps may be further off.", "relaxation_energies": "Missed. 20 were too large by 0.17 eV on average (53% of the measured mean), as an offset and not a factor, and the other hybrids' were larger still. In GaN about 0.07 eV of that comes from how the measured ones are defined. Changes within a host were good to 28%, and those over 0.1 eV had the right sign in 96% of pairs. Ten phonon energies were 37% too low, largely as they leave out the ions beyond the cell.", "light": "Missed. All 16 energies were too low, by 0.45 eV on average (17%; DD-r²SCAN's missed by 12% and HISS's by 11%) and by up to 1.3 in ZnO, though changes over 0.2 eV within a host all had the right sign. Ten widths in GaN were within 11% on average, but their order was unreliable.", "cross_sections": "Missed badly. 30 of 44 got a value. The 16 that release under three times their relaxation energy were off by a median factor of 10, and by up to 10⁵. The other 14 were off by a median factor of about 6,000, and by up to 10¹⁰ or more, nearly all too low, as were all 7 at attractive centres.", "barriers": "Missed. The cross-sections' own had a value for only 11, which missed by 0.02 eV on average, or as much as their size. Of the 16 classical barriers on the curves, 8 were under 0.1 eV, and the rest were 0.12 to 2.3 eV. So a high barrier or a small cross-section here doesn't show that the real capture is slow."}, "known_error": "A random sample, of 69 levels of 25 defects, was repeated in HSE06 in a cell about twice as large, at one k-point. In gaps over 2 eV the levels moved by 0.3% of the gap on average, the relaxation energies by 1.5% of their mean and the barriers by 5% of theirs. In narrower gaps those were 1.3%, 7% and 27%, the last mostly in a few cases. Cross-sections typically moved under twofold, but at worst by over 10⁵ (in Ge). By the later, fuller set of those repeats, about one in nine distances between the minima, and one in seven Huang–Rhys factors, moved by 10% or more. Searching 26 crossings in all coordinates changed their barriers by about 20% of their mean, and lowered 5 by over 0.1 eV. In a small cell, VASP's HSE06 repeated 172 sums of the two relaxation energies to 0.3% of their mean in the wider gaps, and to 0.5% in the narrower. In one more it ended in another electronic state, and was 55% higher. A barrier that rests on an extended curve is rough. Searching 61 defects again, with three times the random moves, found a lower state at 7 of their 183 stable charges (4%).", "definitions": "Q is the mass-weighted distance along the straight line from the higher charge's minimum (x = 0) to the lower's (x = 1). A charge's relaxation energy is its energy at the other's structure above its own minimum. Its phonon energy is from the cell's curvature along Q about that minimum, and its Huang–Rhys factor counts the phonons in its relaxation. A barrier on the curves is the least classical energy at which the two states meet, with the carrier at its band's edge. Tunnelling or a crossing off the line can make a real activation energy far lower, and a repulsive centre's field adds to it. Marcus's is (released − λ)²/4λ, for the mean relaxation energy λ, where the two are within twofold. A capture is inverted if it releases more than the final charge's relaxation energy. Light's energies are vertical ones, between the level and that band's edge. They're given where they lie in the gap and both charges keep the carrier on the defect, and don't show that it glows. A width is at half height, for a Gaussian. It takes one vibration along the line for all those in the cell, and so is narrower than they would give wherever soft and stiff ones both take part. A cross-section is for direct capture by many phonons alone, into one final structure, and is the coefficient over √(3kT/m), with the density-of-states mass. It leaves out capture through excited or hydrogen-like states, other vibrations, Auger capture and light, so a real one can be far larger. The carrier is taken to be in its band, though many oxides trap holes by themselves. A host's atom between the sites, with an empty site beside it, has sometimes just swung aside by about 1 Å, with its bonds whole. A small v is a vacancy.", "notes_with_values_in_HSE06_unless_they_name_another_method": ["Some of these results are doubtful; see the notes after them."], "band_gap_eV": {"HSE06": 5.59, "DD-r²SCAN": 6.65, "HISS": 6.62, "r²SCAN": 4.91}, "level_above_valence_band_eV": {"HSE06": 1.08, "DD-r²SCAN": 1.62, "HISS": 1.52, "r²SCAN": 0.65}, "distance_between_the_minima_u½Å": {"HSE06": 1.59, "DD-r²SCAN": 1.61, "HISS": 1.61, "r²SCAN": 1.42}, "longest_move_of_an_atom_Å": {"HSE06": 0.14, "DD-r²SCAN": 0.13, "HISS": 0.14, "r²SCAN": 0.13}, "part_of_each_relaxation_energy_from_ions_beyond_the_cell_eV": 0.2, "states": [{"charge": 0, "net_spin_μB": 1, "structure_in_HSE06": "One Ca lies on a 4-fold site of Al, with 5 N at 2.18 to 2.92 Å. One Ga lies on a 4-fold site of Al, with 4 N at 1.91 to 1.95 Å. Those two atoms are 3.14 Å apart.", "relaxation_energy_eV": {"HSE06": 0.66, "DD-r²SCAN": 0.79, "HISS": 0.85, "r²SCAN": 0.41}, "phonon_energy_meV": {"HSE06": 41, "DD-r²SCAN": 44, "HISS": 45, "r²SCAN": 35}, "Huang_Rhys_factor": {"HSE06": 13.0, "DD-r²SCAN": 15.0, "HISS": 16.0, "r²SCAN": 7.9}}, {"charge": -1, "net_spin_μB": 0, "structure_in_HSE06": "One Ca lies on a 4-fold site of Al, with 4 N at 2.18 to 2.24 Å. One Ga lies on a 4-fold site of Al, with 4 N at 1.87 to 1.96 Å. Those two atoms are 3.14 Å apart.", "relaxation_energy_eV": {"HSE06": 0.79, "DD-r²SCAN": 0.85, "HISS": 0.9, "r²SCAN": 0.63}, "phonon_energy_meV": {"HSE06": 45, "DD-r²SCAN": 47, "HISS": 49, "r²SCAN": 43}, "Huang_Rhys_factor": {"HSE06": 15.0, "DD-r²SCAN": 16.0, "HISS": 16.0, "r²SCAN": 12.0}}], "electron_capture": {"reaction": "Ca_Al–Ga_Al(0) + e⁻ → Ca_Al–Ga_Al(-1)", "centre": "neutral", "energy_released_eV": {"HSE06": 4.52, "DD-r²SCAN": 5.03, "HISS": 5.1, "r²SCAN": 4.25}, "barrier_on_the_curves_eV": {"HSE06": "over 2.5", "DD-r²SCAN": "over 2.5", "HISS": "over 2.5", "r²SCAN": "over 2.5"}, "Marcus's_barrier_eV": {"HSE06": "over 2.5", "DD-r²SCAN": "over 2.5", "HISS": "over 2.5", "r²SCAN": "over 2.5"}, "emitted_light_eV": {"HSE06": 3.73, "DD-r²SCAN": 4.17, "HISS": 4.2, "r²SCAN": 3.62}, "its_width_at_0_K_eV": {"HSE06": 0.52, "DD-r²SCAN": 0.54, "HISS": 0.55, "r²SCAN": 0.49}, "absorbed_light_that_frees_the_carrier_eV": {"HSE06": 5.17, "DD-r²SCAN": 5.81, "HISS": 5.94, "r²SCAN": 4.67}, "doubts_on_the_cross_section": "In HSE06 the capture releases over three times its relaxation energy, where one vibration gives far too little, and other routes usually take over.", "direct_multiphonon_cross_section_at_300_K_cm²": {"HSE06": "under 1e-24", "DD-r²SCAN": "under 1e-24", "HISS": "under 1e-24", "r²SCAN": "under 1e-24"}, "in_HSE06": {"coupling_eV_per_u½Å": 0.013, "coupling_taken_at": "Ca_Al–Ga_Al(-1)", "Sommerfeld_factor_at_300_K": 1.0}}, "hole_capture": {"reaction": "Ca_Al–Ga_Al(-1) + h⁺ → Ca_Al–Ga_Al(0)", "centre": "attractive", "energy_released_eV": {"HSE06": 1.08, "DD-r²SCAN": 1.62, "HISS": 1.52, "r²SCAN": 0.65}, "barrier_rests_on_an_extended_curve_in": "HSE06, DD-r²SCAN, HISS and r²SCAN", "barrier_on_the_curves_eV": {"r²SCAN": 0.05}, "Marcus's_barrier_eV": {"HSE06": 0.04, "DD-r²SCAN": 0.2, "HISS": 0.12, "r²SCAN": 0.01}, "emitted_light_eV": {"HSE06": 0.42, "DD-r²SCAN": 0.83, "HISS": 0.67, "r²SCAN": 0.24}, "its_width_at_0_K_eV": {"DD-r²SCAN": 0.49, "HISS": 0.53}, "absorbed_light_that_frees_the_carrier_eV": {"HSE06": 1.87, "DD-r²SCAN": 2.47, "HISS": 2.42, "r²SCAN": 1.29}, "doubts_on_the_cross_section": "With the coupling at Ca_Al–Ga_Al(-1) instead, HSE06 gives 2.7e-16 cm². A value over 2.7e-14 cm² passes what s-wave scattering allows at 300 K, so it only shows that the capture is very fast.", "direct_multiphonon_cross_section_at_300_K_cm²": {"HSE06": 1.4e-14, "DD-r²SCAN": 7.1e-16, "HISS": 4.4e-15, "r²SCAN": 3.4e-14}, "its_range_among_the_hybrids_in_decades": 1.3, "in_HSE06": {"coupling_eV_per_u½Å": 0.025, "coupling_taken_at": "Ca_Al–Ga_Al(0)", "Sommerfeld_factor_at_300_K": 16.0, "coefficient_at_300_K_cm³_per_s": 1.3e-07, "cross_section_cm²": {"150 K": 2.4e-14, "450 K": 1.2e-14}, "its_activation_energy_near_300_K_eV": -0.01}}, "agreement_between_methods": {"the_level_lies": {"in the gap's lower half": "HSE06, DD-r²SCAN, HISS and r²SCAN"}, "the_lower_barrier_on_the_curves_is": {"the hole's": "HSE06, DD-r²SCAN, HISS and r²SCAN"}, "the_electron's_capture_is": {"inverted": "HSE06, DD-r²SCAN, HISS and r²SCAN"}, "the_hole's_capture_is": {"inverted": "HSE06, DD-r²SCAN, HISS and r²SCAN"}, "range_of_λ_among_the_hybrids_as_percent_of_its_mean": 19}, "atoms_in_HSE06": {"orbital_that_takes_the_carrier": "By Löwdin's projections at x = 0.5 and one k-point, which can make like atoms differ, it has 64% on N4 (mostly p), 7% on N1 (mostly p) and 5% on N9 (mostly p), and 3% on the half of the atoms that is furthest from the defect.", "bonds_and_near_distances_that_change_most_Å_from_0_to_-1": ["Al1–N4 1.926 → 1.828", "N4–Al2 1.896 → 1.816", "N4–Ga1 1.948 → 1.874", "N8–Ca1 2.922 → 2.992", "N2–Ga1 1.921 → 1.959", "N8–Al1 1.883 → 1.920"], "columns": "atom | place at x = 0, in Å from the defect's middle | move to x = 1, in Å | moments at x = 0 and 1, in μB | Bader charges likewise", "nearest_atoms": ["Ca1 | -1.57 0.04 -0.07 | -0.08 -0.05 0.05 | 0.07 0.00 | 1.44 1.43", "Ga1 | 1.57 -0.04 0.07 | -0.07 0.06 -0.04 | 0.02 0.00 | 1.66 1.67", "N1 | 3.08 0.93 -0.60 | 0.02 -0.01 0.01 | 0.06 0.00 | -2.24 -2.29", "N2 | 1.45 -1.84 -0.59 | 0.01 0.00 0.00 | 0.00 0.00 | -2.26 -2.29", "N3 | 1.45 0.01 1.99 | 0.01 0.00 0.00 | 0.00 0.00 | -2.27 -2.30", "N4 | 0.24 1.14 -0.73 | -0.11 -0.06 0.05 | 0.65 0.00 | -1.63 -2.17", "N5 | -3.42 1.03 -0.65 | -0.03 0.02 -0.02 | 0.01 0.00 | -2.38 -2.40", "N6 | -1.65 -2.06 -0.65 | 0.00 -0.04 -0.02 | 0.01 0.00 | -2.38 -2.40", "N7 | -1.64 0.01 2.17 | -0.01 -0.01 0.06 | 0.00 0.00 | -2.40 -2.41", "N8 | -1.64 0.00 -2.99 | -0.01 -0.01 -0.02 | 0.01 0.00 | -2.47 -2.48", "Al1 | -0.05 0.94 -2.63 | 0.00 0.00 0.13 | 0.02 0.00 | 2.48 2.48", "Al2 | -0.07 2.83 0.06 | 0.02 -0.09 -0.04 | 0.02 0.00 | 2.48 2.48", "N9 | 1.49 3.63 -0.57 | 0.01 0.02 0.01 | 0.05 0.00 | -2.45 -2.49"]}, "curves_in_HSE06": {"columns": "x | Q in u½Å | the cell's energy in eV above its own minimum, of Ca_Al–Ga_Al(0) | of Ca_Al–Ga_Al(-1). Brackets mark a point that the curve leaves out, as one charge's electrons are changing their state there or before it, and a dash one that wasn't obtained.", "points": ["-2.30 | -3.67 | 2.585 | 5.628", "-1.67 | -2.66 | 1.390 | 3.817", "-1.08 | -1.72 | 0.595 | 2.403", "-0.52 | -0.84 | 0.141 | 1.329", "0.00 | 0.00 | 0.000 | 0.588", "0.25 | 0.40 | 0.032 | 0.334", "0.50 | 0.80 | 0.126 | 0.150", "0.75 | 1.20 | 0.277 | 0.038", "1.00 | 1.59 | 0.459 | 0.000", "1.48 | 2.36 | (0.733) | 0.145", "1.98 | 3.15 | – | 0.606", "2.48 | 3.95 | – | 1.405", "3.00 | 4.78 | – | 2.603"]}, "host_crystal": {"primitive_cell_Å": ["3.1071 0.0000 0.0000", "-1.5536 2.6908 0.0000", "0.0000 0.0000 4.9789"], "supercell_matrix": [[-4, 0, 0], [1, -2, 2], [2, 5, 0]], "nearest_image_Å": 12.4, "means_over_directions_in_r²SCAN": {"optical_permittivity": 4.24, "static_permittivity": 8.23, "mean_longitudinal_optical_phonon_meV": 113}, "masses_of_one_band_and_valley_in_HSE06": {"electron": {"density_of_states": 0.3, "harmonic_mean": 0.3}, "hole": {"density_of_states": 1.6, "harmonic_mean": 0.64}}}, "notes_on_the_results": {"notes_with_values_in_HSE06_unless_they_name_another_method": ["In the search for starts this pair at -1 lay above its separated parts at every Fermi level, so there it isn't bound, and would last only while they can't move."]}, "run_times": ["HSE06 relaxation and search for lower electronic states in our DFT code, 3 runs (160 atoms): 15 to 28 s each on one H100.", "HSE06 in our DFT code: both charges' relaxations, the points of both curves, and the searches for lower electronic states (160 atoms): 135 s on one H100.", "HSE06 relaxation of the perfect supercell, and band edges in the primitive cell, in our DFT code (160 atoms): 16 s on one H200.", "HSE06 electron–phonon couplings with the band edges in our DFT code (160 atoms): 92 s on one H100.", "DD-r²SCAN in our DFT code: both charges' relaxations, the points of both curves, and the searches for lower electronic states (160 atoms): 150 s on one H100.", "DD-r²SCAN relaxation of the perfect supercell, and band edges in the primitive cell, in our DFT code (160 atoms): 17 s on one H200.", "HISS in our DFT code: both charges' relaxations, the points of both curves, and the searches for lower electronic states (160 atoms): 213 s on one H100.", "HISS relaxation of the perfect supercell, and band edges in the primitive cell, in our DFT code (160 atoms): 34 s on one H200.", "r²SCAN in our DFT code: both charges' relaxations, the points of both curves, and the searches for lower electronic states (160 atoms): 469 s on 32 vCPUs (Intel Xeon 6975P-C).", "r²SCAN relaxation of the perfect supercell, and band edges in the primitive cell, in our DFT code (160 atoms): 12 s on one H200."]}